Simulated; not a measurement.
{"formula": "Fe15Co", "space_group": "Pm-3m", "property": "phonon spectrum", "method": {"name": "harmonic phonons by finite displacements in r²SCAN", "program": "The DFT code for the forces and phonopy 4.13 for the interpolation, with our own scripts for the force constants and sums", "known_error": "In our tests on crystals that r²SCAN makes magnetic metals, the highest optical frequency at Γ, without any longitudinal shift, was typically 4% from the measured one and at worst 19% (12 crystals), but it gave a stable ferromagnet (hcp Co) a large imaginary mode in two programs."}, "notes": ["The force constants are from frozen waves at 4 distinct wavevectors, on a superlattice that is at least 11 Å across.", "The electrons are smeared by 0.15 eV, which weakens any anomaly that comes from the Fermi surface.", "The sums over the modes are given whether or not the crystal survives to each temperature, and leave out anharmonicity, thermal expansion, the electrons' part and the spins' part.", "The k-points can move a metal's low modes far: in our tests a denser mesh raised one by half in one metal, and made a large imaginary one real in another.", "An instability that the Fermi surface causes between the calculated wavevectors could be missed, as could a weak one to a uniform strain.", "The Debye temperature is that of a Debye spectrum with the same mean frequency, and can lie far from the usual one, which rests on the sound waves.", "The dispersion's lines are in the reciprocal axes of the conventional cell, and run from Γ up to the wave that doubles the primitive cell. A point with * is interpolated, which is least sure for the lowest branches, and can make a real mode imaginary.", "The remaining notes are on the crystal's structure and ground state.", "r²SCAN puts the magnetic metals Cr, Fe and Co too low in energy beside many of their compounds, so one that has been made can seem unstable, most of all where that element is among its competing phases.", "r²SCAN can give a metal moments that are too large, or that the real one lacks, and can choose the wrong order."], "values": {"has_imaginary_modes": false, "highest_frequency_cm-1": 310, "optical_frequencies_at_gamma_cm-1": [161, 161, 161, 165, 165, 165, 196, 196, 196, 197, 197, 197, 197, 197, 197, 199, 199, 199, 224, 240, 240, 240, 242, 242, 242, 243, 243, 243, 245, 245, 252, 252, 252, 252, 252, 259, 298, 298, 298, 307, 307, 307, 307, 307, 307], "frequencies_at_zone_boundary_cm-1": {"M": [97, 102, 102, 109, 142, 143, 148, 148, 169, 169, 175, 175, 176, 176, 180, 184, 212, 215, 215, 219, 219, 222, 223, 223, 223, 223, 224, 226, 226, 232, 232, 235, 256, 260, 267, 267, 283, 287, 287, 295, 295, 295, 300, 300, 301, 303, 303, 310], "X": [99, 99, 102, 102, 145, 154, 165, 170, 171, 171, 172, 172, 172, 178, 192, 192, 196, 196, 201, 218, 218, 220, 220, 222, 222, 223, 228, 229, 230, 234, 272, 272, 273, 273, 276, 276, 277, 281, 284, 284, 284, 286, 286, 288, 288, 291, 292, 292], "R": [148, 148, 151, 151, 151, 152, 152, 152, 154, 154, 154, 157, 157, 157, 158, 158, 184, 197, 197, 197, 202, 202, 202, 214, 236, 254, 254, 254, 256, 256, 256, 264, 270, 270, 270, 277, 277, 277, 277, 277, 279, 279, 279, 279, 279, 279, 290, 290]}, "dispersion_cm-1": {"(ζ, 0, 0)": {"ζ = 0": [0, 0, 0, 161, 161, 161, 165, 165, 165, 196, 196, 196, 197, 197, 197, 197, 197, 197, 199, 199, 199, 224, 240, 240, 240, 242, 242, 242, 243, 243, 243, 245, 245, 251, 251, 252, 252, 252, 259, 298, 298, 298, 307, 307, 307, 307, 307, 307], "ζ = 1/4*": [51, 51, 76, 150, 150, 161, 164, 164, 167, 172, 172, 185, 186, 186, 189, 199, 204, 205, 205, 212, 219, 219, 220, 234, 234, 234, 236, 237, 238, 239, 240, 240, 262, 262, 265, 265, 265, 265, 274, 292, 292, 294, 301, 301, 301, 301, 302, 302], "ζ = 1/2": [99, 99, 102, 102, 145, 154, 165, 170, 171, 171, 172, 172, 172, 178, 192, 192, 196, 196, 201, 218, 218, 220, 220, 222, 222, 223, 228, 229, 230, 234, 272, 272, 273, 273, 276, 276, 277, 281, 284, 284, 284, 286, 286, 288, 288, 291, 292, 292]}, "(ζ, ζ, 0)": {"ζ = 0": [0, 0, 0, 161, 161, 161, 165, 165, 165, 196, 196, 196, 197, 197, 197, 197, 197, 197, 199, 199, 199, 224, 240, 240, 240, 242, 242, 242, 243, 243, 243, 245, 245, 251, 251, 252, 252, 252, 259, 298, 298, 298, 307, 307, 307, 307, 307, 307], "ζ = 1/4*": [38, 72, 123, 140, 143, 150, 158, 160, 168, 170, 171, 172, 180, 181, 182, 203, 206, 206, 207, 211, 221, 223, 225, 228, 229, 231, 231, 233, 235, 236, 240, 245, 246, 271, 271, 274, 275, 277, 284, 285, 287, 287, 293, 299, 300, 301, 303, 307], "ζ = 1/2": [97, 102, 102, 109, 142, 143, 148, 148, 169, 169, 175, 175, 176, 176, 180, 184, 212, 215, 215, 219, 219, 222, 223, 223, 223, 223, 224, 226, 226, 232, 232, 235, 256, 260, 267, 267, 283, 287, 287, 295, 295, 295, 300, 300, 301, 303, 303, 310]}, "(ζ, ζ, ζ)": {"ζ = 0": [0, 0, 0, 161, 161, 161, 165, 165, 165, 196, 196, 196, 197, 197, 197, 197, 197, 197, 199, 199, 199, 224, 240, 240, 240, 242, 242, 242, 243, 243, 243, 245, 245, 251, 251, 252, 252, 252, 259, 298, 298, 298, 307, 307, 307, 307, 307, 307], "ζ = 1/4*": [70, 70, 138, 138, 142, 149, 160, 160, 160, 166, 166, 168, 178, 178, 179, 194, 204, 207, 207, 209, 209, 213, 215, 215, 236, 242, 242, 242, 243, 243, 244, 247, 247, 261, 262, 262, 280, 284, 284, 289, 290, 291, 291, 295, 295, 299, 303, 303], "ζ = 1/2": [148, 148, 151, 151, 151, 152, 152, 152, 154, 154, 154, 157, 157, 157, 158, 158, 184, 197, 197, 197, 202, 202, 202, 214, 236, 254, 254, 254, 256, 256, 256, 264, 270, 270, 270, 277, 277, 277, 277, 277, 279, 279, 279, 279, 279, 279, 290, 290]}}, "density_of_states": {"bin_width_cm-1": 20, "percent_of_modes": [0, 0, 1, 1, 2, 2, 3, 6, 12, 11, 9, 12, 10, 10, 17, 5]}, "mean_frequency_cm-1": 220, "mean_frequency_by_element_cm-1": {"Fe": 220, "Co": 223}, "debye_temperature_of_the_mean_frequency_K": 422, "widest_gap_cm-1": 0, "zero_point_energy_meV_per_atom": 41.0, "vibrational_free_energy_meV_per_atom": {"50 K": 41, "100 K": 39, "200 K": 27, "298 K": 5, "600 K": -104, "1000 K": -308}, "vibrational_entropy_J_per_K_mol_atoms": {"50 K": 1.0, "100 K": 5.9, "200 K": 17.2, "298 K": 25.8, "600 K": 42.4, "1000 K": 54.9}, "isochoric_heat_capacity_J_per_K_mol_atoms": {"50 K": 3.0, "100 K": 11.8, "200 K": 20.2, "298 K": 22.6, "600 K": 24.3, "1000 K": 24.7}, "isochoric_specific_heat_at_298_K_J_per_g_K": 0.403, "mean_on_site_force_constant_N_per_m": {"Fe": 171, "Co": 183}, "rms_displacement_along_one_axis_at_298_K_Å": {"Fe": 0.069, "Co": 0.066}, "rms_displacement_along_one_axis_at_0_K_Å": {"Fe": 0.039, "Co": 0.038}}, "structure": {"cell": {"a": 5.709}, "sites": [["Fe", "1a", 0, 0, 0], ["Fe", "3c", 0, 0.5, 0.5], ["Fe", "3d", 0.5, 0, 0], ["Fe", "8g", 0.252, 0.252, 0.252], ["Co", "1b", 0.5, 0.5, 0.5]], "relaxed_in": "r²SCAN", "starting_structure": "a calculated one from the Materials Project"}, "ground_state": {"method": "r²SCAN", "program": "dft", "energy_above_hull_meV_per_atom": 3, "magnetic_order": "ferromagnetic"}, "notes_on_the_results": {"notes": ["The zone's boundary is listed only where a wave doubles the cell. The softest mode there has 100% of its kinetic energy on Fe. Fe moves furthest.", "The spectrum has no gap wider than 6 cm⁻¹.", "The forces are those of its calculated ferromagnetic order at 0 K."]}, "run_times": {"this_property": ["r²SCAN single point (16 atoms, 432 k-points, spin-polarised): 31 s on 4 vCPUs (AMD EPYC).", "r²SCAN single point, 17 runs (spin-polarised): from 2.3 min (16 atoms, 432 k-points) to 21 min (32 atoms, 6×6×6 k-mesh) on 16 vCPUs (Intel Xeon), summing to 3.0 h.", "phonopy, phonon spectrum and thermal properties from given force constants (16 atoms): 1 s on 4 vCPUs (AMD EPYC).", "phonopy, phonon density of states from given force constants (16 atoms): 2 s on 4 vCPUs (AMD EPYC).", "phonopy, phonon dispersion from given force constants (16 atoms): 2 s on 4 vCPUs (AMD EPYC).", "Together these used 48 vCPU-hours."]}}